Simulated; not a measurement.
{"formula": "LaMgIr", "space_group": "Pnma", "property": "optical response and colour of a metal", "method": {"name": "r²SCAN", "program": "dft", "known_error": "In our tests on 21 metals, its reflectance near 633 nm missed the measured one by 4 percentage points in the median, but by 19 to 28 in copper, TiN and AuAl₂, and in an earlier test by 38 in VN."}, "notes": ["The spectrum is that of independent particles, without local fields or spin–orbit coupling. The free electrons' damping isn't calculated, but taken as 0.1 eV. The transitions between bands are smeared by 0.1 eV, and their lifetimes, which would smooth peaks and dips, are left out.", "A reflectance is a flat surface's at normal incidence, and the colour is that of its mirror reflection in daylight. They and ε are means over polarisations. The film is free-standing and has that mean ε, and the sunlight is AM1.5G. The sphere is far smaller than the wavelength, and a value for a range is a mean over photon energy.", "r²SCAN misplaces the f levels of La, so the transitions from or to them are unreliable.", "The lowest plasmon is taken as the first energy at which ε₁ rises through zero with an ε₂ under 2, or under 5 if that zero is sharp. The strongest peak of energy loss can lie far higher. Over 8 eV ε₁ often grazes zero, so the plasmon can be many eV wide, and another zero could have counted. Its energy hasn't been tested against measurement."], "values": {"unscreened_plasma_energy_of_free_electrons_eV": 3.29, "least_unscreened_plasma_energy_over_polarisations_eV": 2.86, "polarisation_of_plasmon_and_onset": "along b", "lowest_plasmon_eV": 12.48, "interband_onset_eV": null, "reflectance_percent": {"450 nm": 52, "550 nm": 53, "633 nm": 51, "650 nm": 51}, "permittivity_at_633_nm": {"ε1": 2.0, "ε2": 20}, "interband_ε2": {"0.5 eV": 69, "0.75 eV": 41, "1 eV": 34, "1.25 eV": 30, "1.5 eV": 22, "2 eV": 20, "3 eV": 16, "5 eV": 7.5}, "colour_CIELAB": {"L*": 77, "a*": -2, "b*": 0, "C*": 2}, "sunlight_absorbed_by_an_opaque_piece_percent": 43, "daylight_through_a_10_nm_film_percent": 22, "width_of_hyperbolic_range_eV": 0.0, "absorption_of_a_small_sphere_in_water_um2_per_um3": {"400 to 700 nm": 14, "700 to 1350 nm": 5.8}, "mean_interband_ε2_from_800_to_2500_nm": 37}, "structure": {"cell": {"a": 7.289, "b": 4.203, "c": 8.774}, "sites": [["La", "4c", 0.0345, 0.25, 0.1797], ["Mg", "4c", 0.132, 0.25, 0.556], ["Ir", "4c", 0.2556, 0.25, 0.8712]], "relaxed_in": "r²SCAN", "starting_structure": "a calculated one from the Open Quantum Materials Database"}, "ground_state": {"method": "r²SCAN", "program": "dft", "energy_above_hull_meV_per_atom": 0, "magnetic_order": "none"}, "notes_on_the_results": {"notes": ["The free electrons' plasma energy is 3.29 eV (3.4 along a, 3.6 along b and 2.9 along c). The plasmon is given for light polarised along b, where the crystal conducts best. That polarisation's ε₁ first rises through zero at 0.90 eV, but with an ε₂ of 32 that is too damped to count as a plasmon. The lowest zero that is sharp, or has little loss, is the plasmon at 12.48 eV.", "For light polarised along b, the ε₂ of the transitions between bands is already over 1 at 0.3 eV, the lowest energy that is looked at, so no onset is given. A clear window, in which it stays under 1 just above the plasmon, is looked for only where the plasmon lies under 5 eV.", "At 633 nm, by axis, ε is 0.49 + 20i along a, 0.65 + 27i along b and 4.9 + 13i along c. Depending on the polarisation, it reflects 53% along a, 58% along b and 41% along c, a contrast of 17 points.", "The absorption of a small sphere of it in water has no strong, clear peak between 0.5 and 5 eV, but rises to 71 μm² per μm³ by 5 eV. The sphere's plasmon needs ε₁ near −3.5 and a small ε₂.", "From 2.01 eV to 3.25 eV, ε₁ is negative for one polarisation and positive for another, and that is the widest of several such stretches. But to count as hyperbolic it has to be larger in size than ε₂ in both, and no such range is 0.05 eV wide. Within that stretch it comes nearest at 2.60 eV, where ε is −1.4 + 18i along a, −4.7 + 18i along b and 3.7 + 16i along c."]}, "run_times": {"this_property": ["r²SCAN single point with independent-particle optics (12 atoms, 250 k-points, 224 bands, k·p interpolation between the k-points): 4.3 min on 4 vCPUs (AMD EPYC)."]}}